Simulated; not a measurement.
{"material": "amorphous SiO₂/largely crystalline HfO₂ with an oxide layer of 75% P and 25% Li", "family": "dipole layers between amorphous silica and largely crystalline hafnia", "design": {"dopant": "Li", "codopant": "P", "share": 75}, "added_cations_1e14_per_cm2": {"Li": 1.81, "P": 5.44}, "method": "Learned potentials made this structure. NEP89 quenched the two films, and PET-MAD relaxed them, and then, with every mass set to 25 u, melted the middle of the stack at 5000 K, held it at 3200 K for 4.5 ps, cooled it to 1400 K in 9 ps and then to 100 K, and relaxed it. r²SCAN at 500 eV (PAW, Γ point, dipole correction) then relaxed it for up to 12 steps, towards 0.12 eV/Å. Atoms tagged 0 stayed where the potentials put them, and those tagged 2 moved as one body. The undoped stacks' and crystalline oxides' values were calculated beforehand in the DFT code, with the same PAW files. A threshold shift is the vacuum step of a blank, which is the same stack with a layer of HfO₂, less this stack's. In trials with P alone, no chain of bonds joined the silica to the hafnia in 3 of 16 cells. The shift of such a cell is that of two separate faces with the oxide between them, and not of a bonded gate stack.", "check_against_measurements": "This method missed its check: for six elements, differences between mean shifts were 0.32 V off, where 0.25 was allowed and predicting no change gives 0.44. That supports a large change's direction, and not its size. The other quantities are unchecked. No measured shift was compared for Li. No measured shift was compared for P.", "limits": "There is no silicon channel, gate metal or fixed charge, and the layer was put at the interface by hand. The potentials have no explicit long-range electrostatics. PET-MAD's energies favour large dipoles more than r²SCAN's do, so it probably exaggerates differences between layers. The slab's free faces can set its gap. The melt's height is fixed by an assumed volume for each oxide, which the added thickness mostly repeats.", "note": "This is one small glass. Its step scatters from glass to glass by 0.6 to 1.2 V, depending on the layer, so only the mean of many is a prediction. A state's shares are as the DFT code divides it among the atoms, and another division would give other shares.", "zero_of_the_shifts": "The blank only adds HfO₂ to HfO₂, which should shift nothing, yet its vacuum step lies 0.26 ± 0.05 V from that of the stack with no layer, for an unknown cause. So the zero of these shifts is unsure by about that much, and those from the blank were mostly more negative than the measured ones.", "threshold_shift_of_all_cells_V": {"mean": -0.681, "standard_error": 0.123, "cells": 127, "mean_from_the_stack_with_no_layer": -0.417}, "r2SCAN": {"vacuum_step_hafnia_less_silica_eV": 0.548, "slab_gap_eV": 3.219, "highest_filled_state_shares": {"Si": 0.0, "O": 0.94, "Hf": 0.06, "P": 0.0, "Li": 0.0}, "lowest_empty_state_shares": {"Si": 0.04, "O": 0.44, "Hf": 0.49, "P": 0.02, "Li": 0.01}, "threshold_shift_V": -1.966, "largest_force_left_eV_per_angstrom": 0.097, "dopants": {"Li": {"effective_coordination_number": 2.74, "oxygen_bond_angstrom": 1.98, "share_of_its_oxygens_on_Si": 0.0, "share_of_its_oxygens_on_Hf": 0.8}, "P": {"effective_coordination_number": 3.88, "oxygen_bond_angstrom": 1.534, "share_of_its_oxygens_on_Si": 0.27, "share_of_its_oxygens_on_Hf": 0.5}}, "Si_O_Si_bridges": 42, "oxygens_on_one_Si": 12, "O_O_bonds": 0}, "structure_from_the_learned_potentials": {"cell_angstrom": [10.5, 10.5, 30.0], "elements": "Si O O Si Si Si Si O O Si Si O Si O O O O O O Si O O Si O O O O Si O Si O Si O O O O O O Si O O O Si O Si O Si Si O Si O Si Si O O Si O O O O O O O Si O Si O O O O O O O O O Hf Hf Hf O O O Hf O Hf O Hf O Hf Hf Hf O O O Hf O O Hf Hf O O Hf Hf O O O Hf O O Hf O O Hf O O O O O Hf Hf O O Hf O O Hf O O Hf Hf O O O O O O O O O O O Hf O O O O P O O P P O O Li O O O O O P P P O O O Li O O O", "tags": "000110000011010101110110011001011111011101001111100011011110010010101010121212222212222122112112112121211122111211212122112212222111211211211122111111111111111111111111", "positions_angstrom": [[0.76, 0.581, 6.159], [4.452, 4.374, 8.325], [8.65, 3.185, 7.048], [3.449, 3.525, 12.495], [9.958, 5.04, 10.661], [4.683, 7.5, 6.859], [5.706, 1.906, 6.252], [0.191, 9.733, 6.866], [2.17, 0.05, 5.507], [8.631, 1.666, 6.459], [6.128, 6.903, 10.832], [4.555, 6.922, 10.524], [9.533, 9.768, 8.009], [10.305, 5.113, 13.811], [4.379, 6.017, 6.246], [8.614, 5.355, 11.425], [1.183, 1.844, 7.085], [1.59, 0.45, 11.136], [6.218, 5.531, 11.727], [8.033, 1.426, 12.274], [5.341, 3.475, 5.987], [5.682, 10.118, 9.6], [7.451, 4.573, 12.211], [3.704, 10.429, 7.762], [3.813, 7.754, 8.215], [4.221, 10.116, 11.755], [0.292, 6.419, 10.779], [9.352, 4.511, 7.652], [2.787, 3.875, 6.348], [8.826, 5.78, 14.468], [4.206, 8.718, 5.868], [8.289, 2.774, 17.632], [10.277, 10.031, 9.409], [1.288, 0.207, 18.456], [8.35, 1.313, 13.83], [6.788, 0.456, 11.855], [7.197, 1.58, 5.709], [6.347, 8.375, 11.537], [3.238, 4.324, 9.432], [2.623, 6.206, 14.937], [8.646, 0.603, 7.702], [3.702, 4.018, 10.975], [1.56, 3.396, 7.296], [2.054, 3.38, 8.841], [3.274, 7.197, 9.62], [8.525, 5.852, 16.04], [0.996, 7.699, 11.472], [3.165, 0.793, 11.301], [2.225, 8.102, 10.477], [7.62, 7.162, 8.007], [9.89, 1.242, 5.466], [4.726, 0.668, 8.792], [5.776, 9.872, 11.221], [3.221, 1.935, 12.47], [8.622, 8.436, 8.004], [0.049, 10.414, 10.949], [7.084, 6.828, 9.515], [3.803, 1.395, 9.923], [4.643, 3.827, 13.607], [9.582, 4.357, 9.248], [0.354, 4.46, 7.017], [0.021, 8.955, 11.693], [4.675, 0.869, 5.532], [4.265, 4.461, 6.701], [9.393, 0.94, 11.452], [3.661, 10.243, 6.137], [2.537, 5.781, 9.405], [8.454, 5.859, 7.423], [5.123, 2.469, 15.745], [5.608, 1.663, 7.869], [7.522, 2.971, 11.879], [6.298, 7.531, 7.12], [2.68, 4.821, 19.921], [6.613, 1.6, 24.532], [3.365, 0.312, 16.838], [5.175, 1.599, 23.006], [4.789, 8.696, 19.19], [10.431, 5.094, 23.002], [6.288, 10.348, 22.719], [9.058, 5.093, 24.47], [3.762, 6.854, 22.526], [10.425, 1.598, 23.003], [7.717, 4.804, 13.784], [5.173, 8.6, 23.012], [3.76, 10.352, 22.523], [7.761, 10.347, 24.104], [9.02, 3.339, 22.518], [4.309, 5.544, 18.915], [7.763, 6.846, 24.104], [7.764, 3.344, 24.102], [9.491, 2.119, 18.603], [3.417, 7.241, 19.537], [3.802, 8.604, 24.484], [9.47, 8.749, 15.16], [5.722, 10.167, 18.044], [9.014, 6.849, 22.519], [1.723, 10.386, 20.471], [7.731, 9.888, 17.795], [1.361, 8.599, 24.531], [0.964, 8.482, 20.825], [2.511, 6.849, 24.108], [6.651, 3.641, 20.226], [6.296, 3.347, 22.71], [7.689, 8.397, 16.336], [3.489, 9.978, 19.735], [4.982, 1.618, 17.62], [1.047, 3.346, 22.711], [6.619, 5.095, 24.532], [3.523, 3.008, 20.463], [1.244, 1.441, 16.291], [5.884, 8.349, 20.796], [2.512, 3.346, 24.105], [4.995, 4.784, 20.87], [8.884, 7.303, 13.902], [1.04, 6.848, 22.718], [0.252, 5.458, 20.904], [1.038, 10.35, 22.717], [7.15, 6.654, 17.337], [2.508, 10.35, 24.108], [9.054, 8.598, 24.474], [7.67, 5.103, 21.065], [1.773, 6.571, 20.772], [3.804, 1.599, 24.48], [3.769, 3.345, 22.522], [7.437, 6.954, 20.673], [6.288, 6.849, 22.72], [1.367, 5.096, 24.531], [10.425, 8.599, 23.004], [5.18, 5.096, 23.007], [0.226, 3.908, 11.601], [4.986, 3.437, 18.664], [9.09, 10.455, 16.423], [9.01, 10.349, 22.517], [7.113, 1.582, 17.635], [2.294, 1.66, 21.031], [6.614, 8.598, 24.534], [7.658, 4.044, 18.366], [7.947, 7.866, 18.815], [1.361, 1.602, 24.532], [5.241, 2.015, 20.794], [9.865, 1.441, 15.165], [10.352, 1.232, 20.768], [3.807, 5.097, 24.476], [9.054, 1.593, 24.477], [0.095, 10.144, 14.382], [1.901, 7.539, 14.497], [3.068, 5.68, 17.286], [0.909, 4.732, 16.241], [0.578, 3.975, 13.127], [2.303, 5.112, 16.128], [6.293, 6.042, 19.163], [7.915, 2.011, 20.509], [4.254, 7.964, 15.944], [2.888, 8.65, 14.707], [2.108, 4.308, 13.08], [1.558, 7.312, 12.991], [0.376, 2.642, 13.755], [8.939, 2.873, 16.188], [2.125, 1.03, 17.476], [9.109, 1.318, 19.898], [4.737, 3.856, 15.208], [0.675, 7.659, 15.404], [2.904, 2.161, 18.235], [8.738, 10.385, 19.456], [2.066, 10.405, 15.028], [5.502, 5.006, 15.74], [3.18, 3.899, 15.572], [5.24, 7.461, 17.435]]}, "structure_after_r2SCAN": {"cell_angstrom": [10.5, 10.5, 30.0], "elements": "Si O O Si Si Si Si O O Si Si O Si O O O O O O Si O O Si O O O O Si O Si O Si O O O O O O Si O O O Si O Si O Si Si O Si O Si Si O O Si O O O O O O O Si O Si O O O O O O O O O Hf Hf Hf O O O Hf O Hf O Hf O Hf Hf Hf O O O Hf O O Hf Hf O O Hf Hf O O O Hf O O Hf O O Hf O O O O O Hf Hf O O Hf O O Hf O O Hf Hf O O O O O O O O O O O Hf O O O O P O O P P O O Li O O O O O P P P O O O Li O O O", "tags": "000110000011010101110110011001011111011101001111100011011110010010101010121212222212222122112112112121211122111211212122112212222111211211211122111111111111111111111111", "positions_angstrom": [[0.76, 0.581, 6.159], [4.452, 4.374, 8.325], [8.65, 3.185, 7.048], [3.532, 3.498, 12.452], [9.986, 5.052, 10.632], [4.683, 7.5, 6.859], [5.706, 1.906, 6.252], [0.191, 9.733, 6.866], [2.17, 0.05, 5.507], [8.631, 1.666, 6.459], [6.137, 6.896, 10.828], [4.562, 6.918, 10.524], [9.533, 9.768, 8.009], [10.387, 5.04, 13.706], [4.379, 6.017, 6.246], [8.65, 5.328, 11.412], [1.183, 1.844, 7.085], [1.598, 0.446, 11.134], [6.255, 5.529, 11.71], [8.038, 1.412, 12.215], [5.341, 3.475, 5.987], [5.675, 10.093, 9.567], [7.476, 4.544, 12.178], [3.704, 10.429, 7.762], [3.813, 7.754, 8.215], [4.222, 10.08, 11.72], [0.267, 6.457, 10.663], [9.352, 4.511, 7.652], [2.787, 3.875, 6.348], [8.932, 5.736, 14.34], [4.206, 8.718, 5.868], [8.432, 2.77, 17.38], [10.32, 10.045, 9.371], [1.436, 0.194, 18.195], [8.389, 1.242, 13.748], [6.78, 0.454, 11.8], [7.197, 1.58, 5.709], [6.359, 8.369, 11.521], [3.243, 4.319, 9.428], [2.683, 6.149, 14.746], [8.646, 0.603, 7.702], [3.768, 3.989, 10.93], [1.56, 3.396, 7.296], [2.054, 3.38, 8.841], [3.282, 7.193, 9.62], [8.713, 5.881, 15.91], [0.981, 7.708, 11.39], [3.175, 0.77, 11.291], [2.221, 8.127, 10.413], [7.62, 7.162, 8.007], [9.89, 1.242, 5.466], [4.726, 0.668, 8.792], [5.779, 9.858, 11.192], [3.285, 1.91, 12.447], [8.622, 8.436, 8.004], [0.055, 10.422, 10.921], [7.082, 6.822, 9.503], [3.804, 1.387, 9.913], [4.762, 3.834, 13.49], [9.582, 4.357, 9.248], [0.354, 4.46, 7.017], [-0.006, 8.948, 11.616], [4.675, 0.869, 5.532], [4.265, 4.461, 6.701], [9.381, 0.947, 11.354], [3.661, 10.243, 6.137], [2.546, 5.776, 9.411], [8.454, 5.859, 7.423], [5.295, 2.475, 15.582], [5.608, 1.663, 7.869], [7.531, 2.952, 11.819], [6.298, 7.531, 7.12], [2.812, 4.839, 19.678], [6.769, 1.598, 24.243], [3.541, 0.297, 16.613], [5.331, 1.597, 22.717], [4.921, 8.708, 18.965], [10.586, 5.092, 22.713], [6.443, 10.346, 22.43], [9.214, 5.091, 24.181], [3.917, 6.852, 22.238], [10.581, 1.596, 22.714], [7.783, 4.749, 13.74], [5.328, 8.598, 22.723], [3.915, 10.35, 22.235], [7.916, 10.345, 23.815], [9.175, 3.336, 22.23], [4.451, 5.566, 18.697], [7.919, 6.844, 23.815], [7.919, 3.341, 23.813], [9.646, 2.113, 18.326], [3.553, 7.265, 19.305], [3.957, 8.602, 24.195], [9.546, 8.692, 14.964], [5.878, 10.161, 17.839], [9.169, 6.846, 22.23], [1.875, 10.4, 20.229], [7.862, 9.859, 17.588], [1.517, 8.597, 24.242], [1.07, 8.503, 20.544], [2.666, 6.846, 23.82], [6.795, 3.646, 19.952], [6.452, 3.345, 22.422], [7.751, 8.407, 16.076], [3.635, 10.016, 19.457], [5.135, 1.603, 17.468], [1.202, 3.344, 22.422], [6.774, 5.092, 24.243], [3.634, 3.025, 20.2], [1.414, 1.375, 16.014], [6.031, 8.357, 20.547], [2.668, 3.344, 23.816], [5.133, 4.784, 20.592], [8.988, 7.228, 13.697], [1.195, 6.846, 22.429], [0.345, 5.486, 20.597], [1.193, 10.347, 22.429], [7.254, 6.662, 17.128], [2.664, 10.348, 23.819], [9.209, 8.596, 24.185], [7.786, 5.097, 20.844], [1.862, 6.594, 20.475], [3.959, 1.597, 24.191], [3.924, 3.343, 22.234], [7.602, 6.945, 20.465], [6.444, 6.847, 22.431], [1.522, 5.094, 24.242], [10.58, 8.597, 22.715], [5.335, 5.094, 22.718], [0.335, 3.927, 11.484], [5.112, 3.479, 18.37], [9.281, 10.39, 16.253], [9.165, 10.347, 22.228], [7.265, 1.572, 17.378], [2.436, 1.668, 20.785], [6.769, 8.596, 24.245], [7.802, 4.039, 18.11], [8.074, 7.892, 18.564], [1.516, 1.6, 24.244], [5.371, 2.022, 20.436], [9.99, 1.366, 15.015], [10.509, 1.254, 20.49], [3.963, 5.095, 24.187], [9.209, 1.591, 24.188], [0.172, 10.071, 14.145], [1.964, 7.489, 14.365], [3.138, 5.736, 17.096], [1.024, 4.641, 16.083], [0.663, 3.921, 13.015], [2.401, 5.078, 15.976], [6.453, 6.034, 18.93], [8.067, 2.026, 20.228], [4.367, 7.963, 15.747], [2.959, 8.597, 14.533], [2.184, 4.264, 13.012], [1.572, 7.273, 12.866], [0.449, 2.554, 13.55], [9.092, 2.871, 15.936], [2.288, 1.008, 17.23], [9.264, 1.33, 19.629], [4.874, 3.857, 15.099], [0.751, 7.616, 15.281], [3.031, 2.163, 17.977], [8.892, 10.393, 19.21], [2.174, 10.36, 14.824], [5.612, 5.038, 15.603], [3.322, 3.881, 15.46], [5.349, 7.456, 17.223]]}, "run_times": ["melt and quench of 2 cells with the learned potential PET-MAD, 64 runs (168 atoms): 2,181 to 4,657 s each on 4 vCPUs (AMD EPYC, Intel Xeon).", "r²SCAN relaxation, 128 runs (168 atoms): 106 to 568 s each on 16 vCPUs (AMD EPYC, Intel Xeon).", "HSE06 single point, 4 runs (168 atoms): 390 to 736 s each on 16 vCPUs (AMD EPYC, Intel Xeon)."]}